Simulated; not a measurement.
{"formula": "Mg2Ag2Sn", "space_group": "P4/mbm", "property": "relaxed structure and formation energy", "method": {"name": "r²SCAN", "program": "dft", "known_error": "On alloys and other crystals with few anions or none in our tests, it missed measured formation enthalpies by 0.05 eV per atom and volumes by 1.5% on average. Its competing phases and elements may have used any of our builds. Put on one zero, their energies agreed within 0.13 meV per atom in nine of ten, but about one magnetic run in fifty ended in another state."}, "notes": ["A learned potential took the relaxation's first steps, and DFT finished it. No distortion of lower symmetry was looked for, except any that an order of spins or orbitals brings, so the crystal may be unstable against one.", "The values with spin–orbit coupling rest on a further run, with no atom moved. All the others leave it out.", "The hull is built from a list of measured and predicted phases of these elements, in the same method. Most of those were relaxed by a learned potential and then loosely by DFT, which in a few left the potential's cell as it was.", "In our tests the cohesive energies of 22 transition metals missed by 0.4 eV per atom on average, and a compound carries its elements' errors in proportion.", "The states at the Fermi level are averaged over about 0.1 eV.", "The formation energy is relative to hcp Mg, fcc Ag and grey Sn.", "Our list of phases has no other structure of this formula, so none was compared.", "r²SCAN puts grey tin, the reference for Sn, about 0.1 eV per atom too far below white tin, the metal (against the real difference in Mehl et al., arXiv:2010.07168). So a metal's formation energy can be about 0.1 eV too high for each Sn atom, as our fit to measured intermetallics also finds, with a wide scatter. That changes its energy above the hull only where elemental Sn is a competing phase."], "structure": {"cell": {"a": 7.802, "c": 3.28}, "sites": [["Mg", "4g", 0.1661, 0.6661, 0], ["Ag", "4h", 0.3705, 0.8705, 0.5], ["Sn", "2b", 0, 0, 0.5]], "relaxed_in": "r²SCAN", "before_relaxation": {"source": "a calculated one from the Alexandria database", "space_group": "P4/mbm", "cell": {"a": 7.857, "c": 3.327}, "sites": [["Mg", "4g", 0.1649, 0.6649, 0], ["Ag", "4h", 0.3693, 0.8693, 0.5], ["Sn", "2b", 0, 0, 0.5]]}}, "values": {"formation_energy_eV_per_atom": -0.1, "energy_above_hull_meV_per_atom": 77, "cohesive_energy_eV_per_atom": 2.58, "band_gap_eV": 0.0, "states_at_fermi_level_per_eV_per_atom": 0.31, "unenhanced_sommerfeld_coefficient_mJ_per_K2_per_mol_of_atoms": 0.72, "density_g_per_cm3": 6.37, "volume_Å3_per_atom": 19.97, "magnetic_order": "none", "formation_energy_with_spin_orbit_eV_per_atom": -0.1, "band_gap_with_spin_orbit_eV": 0.0, "states_at_fermi_level_with_spin_orbit_per_eV_per_atom": 0.31, "dimensions_of_bonding": 3, "is_polar": false, "nearest_neighbours_Å": {"Mg–Ag": 2.79, "Ag–Sn": 3.06}, "neighbours": {"Mg": "6 Ag (2 at 2.79 and 4 at 2.84 Å), 2 Mg at 3.28 Å and 4 Sn at 3.34 Å", "Ag": "6 Mg (2 at 2.79 and 4 at 2.84 Å), 3 Ag (1 at 2.86 and 2 at 3.28 Å) and 2 Sn at 3.06 Å", "Sn": "4 Ag at 3.06 Å, 2 Sn at 3.28 Å and 8 Mg at 3.34 Å"}, "lowest_mixture_of_other_formulas": [{"formula": "MgAgSn", "space_group": "F-43m", "share_of_atoms": 0.6, "formation_energy_eV_per_atom": -0.153, "structure_is_by_analogy": true}, {"formula": "MgAg", "space_group": "Pm-3m", "share_of_atoms": 0.4, "formation_energy_eV_per_atom": -0.211, "structure_is_from": "the Materials Project"}], "energy_above_that_mixture_meV_per_atom": 77}, "notes_on_the_results": {"notes": ["No lower state came from starting with parallel spins."]}, "run_times": {"relaxation_and_ground_state": ["The learned potential PET-MAD, first guess at the structure, which DFT may not use (10 atoms): 20 s on 4 vCPUs (AMD EPYC).", "r²SCAN single point, 5 runs (10 atoms): from 7 s (160 k-points, light settings) to 14 s (450 k-points) on 4 vCPUs (AMD EPYC), summing to 56 s.", "r²SCAN relaxation (10 atoms, 192 k-points, 5 steps): 22 s on 4 vCPUs (AMD EPYC).", "r²SCAN relaxation (10 atoms, 450 k-points, 6 steps): 15 s on 16 vCPUs (AMD EPYC).", "r²SCAN single point with band energies (10 atoms, 216 k-points, bands at 129 k-points): 9 s on 16 vCPUs (AMD EPYC).", "r²SCAN single point with density of states (10 atoms, 108 k-points, 864-point k-mesh for the density of states): 17 s on 4 vCPUs (AMD EPYC).", "r²SCAN+SOC single point with density of states (10 atoms, 108 k-points, 864-point k-mesh for the density of states): 22 s on 16 vCPUs (AMD EPYC).", "Together these used 20 vCPU-minutes."]}}